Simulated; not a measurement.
{"fragment": "HI", "formula": "HI", "covered_by": "I*, 3 in the cell, or 3.3 a nm²", "face": "CoAl(110)", "about": "Part of a network of reactions for the thermal atomic layer deposition of CoAl on itself. The slab was cut from the crystal at rev-vdW-DF2's lattice (a = 2.839 Å), and is 6.2 Å thick, with its lowest 50% of atoms held and Al and Co outermost. It's the face that NiAl and RhAl have lowest in rev-vdW-DF2, and its surface energy is 5% above that of CoAl's own lowest, (210), at the middle of the film's range of chemical potentials. In rev-vdW-DF2's tests of this slab with Cl, CO and an adatom, a finer k-mesh than the energies' moved an energy of adsorption by up to 0.02 eV (0.8%), a wider cell (where the site was the same) by 0.006 eV (0.3%), and more held layers by 0.04 eV (1.9%), where the percentages are of those energies' mean size. The clean slab has no moment in rev-vdW-DF2, but r²SCAN+rVV10 has a magnetic state that is 41 meV an atom lower, which isn't used.", "method": "Plane-wave PAW DFT in our DFT code. rev-vdW-DF2 made the structures and vibrations, from starts that learned potentials proposed, and r²SCAN+rVV10, optB88-vdW and RPBE are single points on those structures. optB88-vdW is close kin to rev-vdW-DF2, so their agreement shows little. RPBE has no dispersion, so it binds large fragments too weakly, to the slab and to each other. A star marks what is adsorbed. Energies are electronic, with no zero-point energy unless they say so. PET-MAD ran with D3 dispersion. The slab is Al32Co32, with its lowest 32 atoms held, in a cell of 0.91 nm² by 22.5 Å, with a dipole correction. Its k-mesh is 2×2 shifted for structures and 3×3 shifted for energies, which are extrapolated from a Gaussian smearing of 0.2 eV. Each energy had a search for lower electronic states. rev-vdW-DF2's also tested for a magnet, and the other methods have spin only where it found one. In a bond or a structure the slab's atoms are marked (s) and the layer's (l), and z is from the slab's highest atom under the layer alone. Atoms count as bonded within 1.22 times the sum of their covalent radii plus 0.1 Å, and hollows of different stacking aren't told apart. Wavenumbers are with the slab held still, so by the reduced mass the stretch of a bond to one of its atoms is too low, by up to about half where that atom is much the lighter. The layer is held still too, so the stretch of a heavy atom's bond to one of its light atoms can be several times too low. The layer's copies are spectators, and whatever the equation names is added to them. Every structure has that same count, which stay whole on the slab but are arranged anew, and its energy is taken against the layer alone, as its own search arranged it, which needn't be the lowest way. What is added can squeeze the spectators into the rest of a small cell, which can cost more than on a wide face at this coverage. Only a metal atom that is added, bare or in a complex, may bond to spectators, and not if one of its ligands is their like. Any other bond to one counts as another species, and so as another step. Whether such a layer would form, or last at a process's temperature, isn't tested here.", "the_layer_alone_in_rev-vdW-DF2": {"copies_by_their_bonds": {"I to 2 Al and 2 Co": 3}}, "known_errors": ["Against 9 binding energies of H, O and small molecules on Ru, Rh and Ir, derived from measurements, the mean absolute error was 0.33 eV (29% of the mean size) in rev-vdW-DF2, 0.49 (43%) in r²SCAN+rVV10, 0.33 (29%) in optB88-vdW and 0.29 (25%) in RPBE. In rev-vdW-DF2, all of them were too strong. RPBE's error is mostly that of NH₃ and two alkanes, which it binds too weakly or not at all. In rev-vdW-DF2, 7 differences between them of over 0.2 eV (0.61 on average) were 25% off, and 100% had the right sign. So rev-vdW-DF2 missed our pass mark (0.2 eV and 25%, with differences under 50% off and 85% right in sign). Trends between faces are barely tested. No measured case had a halogen, a precursor or a large ligand, or was on Mo or a compound.", "That check is of clean faces. Among spectators only two values were checked, water's binding among O on Ru and CO's barrier to burning among O on Rh (with 0.44 of a layer, against the measured 0.5), and the mean absolute error was 0.18 eV (20% of the mean size) in rev-vdW-DF2, 0.33 (37%) in r²SCAN+rVV10, 0.18 (21%) in optB88-vdW and 0.27 (30%) in RPBE. These are too few for a pass.", "A lower arrangement may exist. A fragment that is no step's reactant has seldom had such a start.", "Of 161 random states and tops on covered faces, a search twice as long from another seed found one lower by over 0.1 eV for 29 (18%), by 1.12 eV at most, and only a higher one for 25. It found one for 1 of the 2 that had none.", "In 14 random cases with no spin in the narrower cells, VASP's r²SCAN+rVV10 gave the saddles' heights over their two ends within 0.008 eV of this program's on average (1.0% of their mean size), and 0.04 eV at worst."], "search": "The learned potential PET-MAD relaxed 72 starts, and then 32 changes to the lowest. Some were set aside, as it broke up (22 starts). Another learned potential relaxed the lowest again. DFT relaxed 3 of the proposed structures.", "reaction": "HI(g) → HI*", "its_energy_eV": {"covered": {"rev-vdW-DF2": -0.79, "r²SCAN+rVV10": -0.9, "optB88-vdW": -0.78, "RPBE": -0.13, "range": "0.77 eV, 118% of their mean size (0.12 eV without RPBE)", "signs": "agree"}, "clean": {"rev-vdW-DF2": -0.66, "r²SCAN+rVV10": -0.77, "optB88-vdW": -0.63, "RPBE": -0.14}}, "rise_from_the_clean_face_eV": {"rev-vdW-DF2": -0.13, "r²SCAN+rVV10": -0.13, "optB88-vdW": -0.15, "RPBE": 0.01, "range": "0.16 eV, 152% of their mean size (0.02 eV without RPBE)", "signs": "too near zero to tell"}, "in_rev-vdW-DF2": {"bonded": "I to 1 Co", "bonded_on_the_clean_face": "I to 1 Co", "bonds_to_the_slab_Å": {"I1–Co(s)": [2.54]}, "own_bonds_Å": {"I1–H2": 1.69}, "bader_charge_e": 0.04, "bader_charges_e": {"I1": 0.12, "H2": -0.08}, "work_function_eV": {"the_layer_alone": 4.6, "with_it": 4.27}, "wavenumbers_cm-1": "33 46 104 209 477 1795", "to_the_nearest_spectators_Å": ["H2–I(l) 3.21", "I1–I(l) 4.30", "I1–I(l) 4.31"], "structure_Å": "I1 0.00 0.00 2.45; H2 0.88 1.26 3.14; Co(s) 0.21 0.28 -0.06; I(l) 2.65 3.73 2.11; I(l) -2.15 3.71 2.12; I(l) 4.22 -0.80 2.12"}, "run_times": ["a search for a fragment's layers with the learned potential PET-MAD (74 atoms): 1,195 s on 16 vCPUs (AMD EPYC).", "anneals by molecular dynamics, and relaxations with a learned potential, and not DFT (67 atoms): 94 s on one shared H100.", "relaxations with a learned potential, and not DFT, 2 runs (67 to 69 atoms): 1 to 2 s each on one shared H100.", "rev-vdW-DF2 relaxation of a slab in our DFT code, 6 runs (67 to 69 atoms): 40 to 75 s each on 16 vCPUs (AMD EPYC, Intel Xeon).", "rev-vdW-DF2 single point on a slab in our DFT code, with a search for lower electronic states, 3 runs (67 to 69 atoms): 28 to 292 s each on 16 vCPUs (AMD EPYC, Intel Xeon).", "a search for a fragment's poses with the learned potential PET-MAD (66 atoms): 158 s on 16 vCPUs (AMD EPYC).", "a search for a fragment's poses among spectators with the learned potential PET-MAD (69 atoms): 184 s on 16 vCPUs (Intel Xeon).", "r²SCAN+rVV10 single point on a slab in our DFT code, with a search for lower electronic states, 2 runs (67 to 69 atoms): 88 to 112 s each on 16 vCPUs (AMD EPYC).", "optB88-vdW single point on a slab in our DFT code, with a search for lower electronic states, 2 runs (67 to 69 atoms): 41 to 42 s each on 16 vCPUs (AMD EPYC, Intel Xeon).", "RPBE single point on a slab in our DFT code, with a search for lower electronic states, 2 runs (67 to 69 atoms): 28 to 31 s each on 16 vCPUs (AMD EPYC, Intel Xeon).", "rev-vdW-DF2 force constants of an adsorbate by finite differences in our DFT code (69 atoms): 81 s on 16 vCPUs (AMD EPYC)."]}